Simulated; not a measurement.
{"formula": "MgTiF6", "space_group": "R-3", "property": "surface energy and band edges", "of": {"face": "(1 1 -2 0)", "termination": "half a plane of F, with half a plane of F at 0.42 Å and F at 1.06 Å beneath it as cut"}, "method": {"name": "r²SCAN on a slab, with HSE06 for the band edges that are marked so", "program": "dft", "known_error": "In our tests on ten faces, ionisation energies were on average 0.4 eV off in HSE06 and 0.8 in r²SCAN, and up to 1.1 and 1.7 too low (MgO), and seven faces' affinities 0.3 and 0.4 eV off on average, and up to 0.9 and 1.2; the surface energy is untested."}, "notes": ["The band edges are the crystal's own, and leave out the face's states in the gap.", "The cut isn't flat, but goes round some atoms.", "The cut breaks 9.9 Mg–F (1.98 Å) bonds per nm², for the two new faces together.", "The slab is bare and stoichiometric. A learned potential (PET-OMat) chose its cut and starting positions, from which r²SCAN relaxed it, with its middle held. A reconstruction may have been missed.", "The remaining notes are on the crystal's structure and ground state.", "The gap of a halide in r²SCAN is typically 25 to 35% too narrow, by our tests."], "values": {"surface_energy_J_per_m2": 0.68, "ionisation_energy_eV": 10.7, "electron_affinity_eV": 5.35, "ionisation_energy_hse06_eV": 11.91, "electron_affinity_hse06_eV": 4.87, "gap_at_face_eV": 4.01, "filled_surface_states_above_valence_top_eV": 1.06, "empty_surface_states_below_conduction_bottom_eV": 0.28, "tensile_surface_stress_averaged_over_directions_N_per_m": 0.2, "outer_atoms_move_out_from_slab_middle_A": {"F": 0.12}}, "structure": {"cell": {"a": 5.241, "c": 13.344}, "sites": [["Mg", "3a", 0, 0, 0], ["Ti", "3b", 0, 0, 0.5], ["F", "18f", 0.0101, 0.425, 0.2475]], "relaxed_in": "r²SCAN", "starting_structure": "a calculated one from the Materials Project", "slab": {"atoms": 48, "thickness_A": 15.7, "surface_cell": {"a": 5.38, "b": 7.51, "gamma": 87.9}}}, "ground_state": {"method": "r²SCAN", "program": "dft", "energy_above_hull_meV_per_atom": 0, "magnetic_order": "none"}, "run_times": {"this_property": ["The learned potential PET-OMat, first guess at the structure, which DFT may not use (8 atoms): 10 s on 4 vCPUs (AMD EPYC).", "The learned potential PET-OMat, screening and relaxations of candidate slabs, 3 runs (at most 128 atoms): from 2.0 min (1 face) to 7.9 min (13 faces) on 16 vCPUs (AMD EPYC), summing to 13 min.", "r²SCAN relaxation in a fixed cell, 5 runs (cell with vacuum): from 21 s (24 atoms, 12 k-points, 9 steps) to 58 s (48 atoms, 9 k-points, 7 steps) on 16 vCPUs (Intel Xeon), summing to 3.4 min.", "r²SCAN single point, 6 runs: from 5 s (8 atoms, 112 k-points) to 22 s (24 atoms, 16 k-points, cell with vacuum) on 4 vCPUs (Intel Xeon), summing to 77 s.", "r²SCAN single point, 4 runs (cell with vacuum): from 18 s (32 atoms, 12 k-points) to 39 s (48 atoms, 12 k-points) on 16 vCPUs (Intel Xeon), summing to 1.9 min.", "r²SCAN single point with band energies, 2 runs (cell with vacuum): 54 s (48 atoms, 12 k-points, bands at 29 k-points) and 64 s (40 atoms, 16 k-points, bands at 38 k-points) on 16 vCPUs (Intel Xeon).", "r²SCAN single point with band energies (8 atoms, 4×4×4 k-mesh, bands at 1 k-point): 3 s on 4 vCPUs (Intel Xeon).", "HSE06 single point (8 atoms, 4×4×4 k-mesh): 6 s on 16 vCPUs (AMD EPYC).", "HSE06 single point, 2 runs (cell with vacuum): 51 s (24 atoms, 9 k-points) and 78 s (32 atoms, 6 k-points) on 16 vCPUs (Intel Xeon).", "Together these used 6.0 vCPU-hours.", "These runs were for 3 cuts of its faces together."]}}